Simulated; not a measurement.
{"formula": "BaPtSi4", "space_group": "C2/m", "property": "relaxed structure and formation energy", "method": {"name": "r²SCAN", "program": "dft", "known_error": "On alloys and other crystals with few anions or none in our tests, it missed measured formation enthalpies by 0.05 eV per atom and volumes by 1.5% on average. Its competing phases and elements may have used any of our builds. Put on one zero, their energies agreed within 0.13 meV per atom in nine of ten, but about one magnetic run in fifty ended in another state."}, "notes": ["A learned potential took the relaxation's first steps, and DFT finished it. No distortion of lower symmetry was looked for, except any that an order of spins or orbitals brings, so the crystal may be unstable against one.", "The values with spin–orbit coupling rest on a further run, with no atom moved. All the others leave it out.", "The hull is built from a list of measured and predicted phases of these elements, in the same method. Most of those were relaxed by a learned potential and then loosely by DFT, which in a few left the potential's cell as it was.", "In our tests the cohesive energies of 22 transition metals missed by 0.4 eV per atom on average, and a compound carries its elements' errors in proportion.", "The states at the Fermi level are averaged over about 0.1 eV.", "A label such as Si1 counts that element's sites, in the structure's order.", "The formation energy is relative to bcc Ba, fcc Pt and diamond Si.", "Our list of phases has no other structure of this formula, so none was compared."], "values": {"formation_energy_eV_per_atom": -0.439, "energy_above_hull_meV_per_atom": 110, "cohesive_energy_eV_per_atom": 4.84, "band_gap_eV": 0.0, "states_at_fermi_level_per_eV_per_atom": 0.17, "unenhanced_sommerfeld_coefficient_mJ_per_K2_per_mol_of_atoms": 0.4, "density_g_per_cm3": 6.09, "volume_Å3_per_atom": 20.22, "magnetic_order": "none", "formation_energy_with_spin_orbit_eV_per_atom": -0.434, "band_gap_with_spin_orbit_eV": 0.0, "states_at_fermi_level_with_spin_orbit_per_eV_per_atom": 0.16, "dimensions_of_bonding": 3, "is_polar": false, "nearest_neighbours_Å": {"Si–Si": 2.39, "Pt–Si": 2.43, "Ba–Si": 3.18}, "neighbours": {"Ba": "13 Si at 3.18 to 3.63 Å and 4 Pt (1 at 3.44, 2 at 3.48 and 1 at 3.63 Å)", "Pt": "5 Si (2 at 2.43, 2 at 2.47 and 1 at 2.62 Å) and 3 Ba (1 at 3.44 and 2 at 3.48 Å)", "Si1": "2 Pt at 2.47 Å, 6 Si at 2.55 to 3.13 Å and 4 Ba (2 at 3.36 and 2 at 3.63 Å)", "Si2": "4 Si (2 at 2.49 and 2 at 2.55 Å), 1 Pt at 2.62 Å and 3 Ba (2 at 3.18 and 1 at 3.37 Å)", "Si3": "4 Si (3 at 2.39 to 2.50 and 1 at 2.80 Å), 1 Pt at 2.43 Å and 3 Ba (1 at 3.23, 1 at 3.32 and 1 at 3.54 Å)"}, "shortest_distances_of_other_pairs_Å": {"Pt–Pt": 3.82}, "lowest_mixture_of_other_formulas": [{"formula": "Ba8Pt3Si43", "space_group": "R32", "share_of_atoms": 0.667, "formation_energy_eV_per_atom": -0.315, "structure_is_by_analogy": true}, {"formula": "BaPt2Si2", "space_group": "C2/c", "share_of_atoms": 0.324, "formation_energy_eV_per_atom": -1.036, "structure_is_by_analogy": true}, {"formula": "BaSi2", "space_group": "Pnma", "share_of_atoms": 0.009, "formation_energy_eV_per_atom": -0.456, "structure_is_from": "the Materials Project"}], "energy_above_that_mixture_meV_per_atom": 110}, "structure": {"cell": {"a": 10.644, "b": 6.06, "c": 8.643, "beta": 119.47}, "sites": [["Ba", "4i", 0.1802, 0, 0.7771], ["Pt", "4i", 0.4704, 0, 0.201], ["Si", "4g", 0, 0.2419, 0], ["Si", "4i", 0.2195, 0, 0.1883], ["Si", "8j", 0.1379, 0.2065, 0.3714]], "relaxed_in": "r²SCAN", "before_relaxation": {"source": "a calculated one from the Alexandria database", "space_group": "C2/m", "cell": {"a": 10.634, "b": 6.104, "c": 8.673, "beta": 119.1}, "sites": [["Ba", "4i", 0.1812, 0, 0.778], ["Pt", "4i", 0.4693, 0, 0.2017], ["Si", "4g", 0, 0.2408, 0], ["Si", "4i", 0.22, 0, 0.1892], ["Si", "8j", 0.1376, 0.207, 0.3728]]}}, "notes_on_the_results": {"notes": ["No moments survive from a start with parallel spins.", "Its electrons could fill whole bands, but these overlap the next by at least 1.28 eV."]}, "run_times": {"relaxation_and_ground_state": ["The learned potential PET-MAD, first guess at the structure, which DFT may not use (12 atoms): 12 s on 4 vCPUs (AMD EPYC).", "r²SCAN single point, 2 runs (12 atoms): 6 s (144 k-points, light settings) and 16 s (48 k-points, spin-polarised) on 4 vCPUs.", "r²SCAN single point, 2 runs (12 atoms): 14 s (144 k-points, spin-polarised, light settings) and 25 s (384 k-points) on 16 vCPUs (Intel Xeon).", "r²SCAN relaxation (12 atoms, 180 k-points, 7 steps): 21 s on 16 vCPUs (Intel Xeon).", "r²SCAN single point with band energies (12 atoms, 196 k-points, bands at 298 k-points): 11 s on 16 vCPUs (AMD EPYC).", "r²SCAN single point with density of states (12 atoms, 75 k-points, 600-point k-mesh for the density of states): 13 s on 16 vCPUs (Intel Xeon).", "r²SCAN+SOC single point with density of states (12 atoms, 75 k-points, 600-point k-mesh for the density of states): 33 s on 16 vCPUs (Intel Xeon).", "Together these used 33 vCPU-minutes."]}}